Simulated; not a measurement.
{"formula": "Ca2Ga2O5", "space_group": "Ima2", "property": "band gap", "method": {"name": "HSE06, without phonons or spin–orbit coupling, but for the values that name the coupling", "program": "dft"}, "values": {"band_gap_eV": 4.02, "gap_type": "direct", "valence_top_at": "Γ", "conduction_bottom_at": "Γ", "least_direct_gap_eV": 4.02, "band_gap_with_spin_orbit_eV": 4.02}, "structure": {"cell": {"a": 14.581, "b": 5.57, "c": 5.351}, "sites": [["Ca", "8c", 0.1071, 0.0276, 0], ["Ga", "4a", 0, 0, 0.4884], ["Ga", "4b", 0.25, 0.5706, 0.0354], ["O", "4b", 0.25, 0.6238, 0.3855], ["O", "8c", 0.0142, 0.7458, 0.2401], ["O", "8c", 0.1411, 0.0702, 0.4581]], "relaxed_in": "r²SCAN", "starting_structure": "a calculated one from the Materials Project"}, "ground_state": {"method": "r²SCAN", "program": "dft", "energy_above_hull_meV_per_atom": 9, "band_gap_eV": 3.0, "magnetic_order": "none"}, "notes_on_the_results": {"notes": ["Spin–orbit coupling doesn't change the gap in r²SCAN on this structure, and so is taken not to change HSE06's."], "on_the_method": {"known_error": "In our tests on crystals other than halides to which it gave 4 to 6 eV, HSE06 missed 14 measured band gaps by 0.4 eV on average, nearly always too narrow, and 28 edges of absorption by as much, either way."}}, "run_times": {"this_property": ["HSE06 single point (18 atoms, 32 k-points): 28 s on 16 vCPUs (AMD EPYC).", "r²SCAN+SOC single point with band energies (18 atoms, 48 k-points, with a search for the band edges): 2.0 min on 16 vCPUs (AMD EPYC).", "Together these used 39 vCPU-minutes.", "Of these, the runs added for a study of the band edges with spin–orbit coupling used 32 vCPU-minutes."]}}